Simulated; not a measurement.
{"material": "amorphous Si₅₇Al₄₃ oxynitride with 10% N", "family": "silicate glasses and oxynitrides", "design": {"base": "Al", "second": "Si", "second_percent": 57, "third": null, "third_percent": 0, "fourth": null, "fourth_percent": 0, "nitrogen": 10}, "nominal_atomic_percent": {"Al": 15.93, "N": 6.3, "O": 56.67, "Si": 21.11}, "method": "One cell of this glass, which learned potentials quenched from the melt and DFT then relaxed. One cell's values scatter about the glass's. Springs kept the hot anions from pairing. So fast a quench leaves more disorder than a real glass has, and the composition may really crystallise or unmix. VASP then calculated the cells in r²SCAN+rVV10 at one k-point, without spin. A cell counts as relaxed if no force is over 0.15 eV/Å. A learned potential proposes how the ions follow a strain or a field, and directions in which it slides are pinned. That can leave one cell's modulus a fifth too high. The moduli are Voigt's averages, an upper bound. Neighbours are counted within 1.32 times the cation's usual distance to its three nearest anions, and their means are over the cations. The mean bond length averages each kind of bond's median. The formation energy is from the elements' crystals and molecules, whose runs had their own cutoff and k-meshes, with no correction. The electrons' responses are plain r²SCAN's. The spectrum is of independent electrons on a finer mesh, with the empty bands raised by HSE06's shift. Tauc's line is fitted where α is 30,000 to 200,000 per cm, and no gap is given where it ends well below the cells' lowest transitions. The index is at 633 nm, from ε∞ in a finite field, with that spectrum's dispersion.", "check_against_measurements": {"summary": "Against measurements on dense films and bulk glasses of oxides and oxynitrides, this method's mean error, and its root-mean-square error in a change, were: density 1% low and 5% (45 cases); Young's modulus 18% low and 21% (29 cases); index 1% high and 3% (34 cases); dielectric constant κ 3% low and 37% (76 cases); Tauc gap 13% low and 23% (31 cases, and 1 with no value). Over amorphous materials of all sorts, they were 1% high and 2% for 50 bond lengths, and 1% high and 13% for 53 coordination numbers. No formation energy or thermal conductivity was compared.", "properties": {"density": {"bar": "met", "least_change_taken_as_resolved": "12%"}, "Young's modulus": {"bar": "missed, with an error in a change of 21% (23% among films), against a bar of 11% and 64% for predicting no change", "least_change_taken_as_resolved": "26%"}, "refractive index": {"bar": "missed, with an error in a change of 4.1% among films, against a bar of 3.5% and 19% for predicting no change", "least_change_taken_as_resolved": "7%"}, "dielectric constant κ": {"bar": "missed, with an error in a change of 37% (45% among films), against a bar of 15% and 90% for predicting no change", "least_change_taken_as_resolved": "45%"}, "Tauc gap": {"bar": "missed, with an error in a change of 23%, against a bar of 9% and 39% for predicting no change", "least_change_taken_as_resolved": "26%"}, "mean bond length": {"bar": "missed, with an error in a change of 2.7% among films, against a bar of 2% and 22% for predicting no change", "least_change_taken_as_resolved": "4%"}, "mean coordination number": {"bar": "missed, with an error in a change of 13% (15% among films), against a bar of 10% and 69% for predicting no change", "least_change_taken_as_resolved": "17%"}}}, "atoms_in_the_cell": {"Al": 16, "N": 6, "O": 57, "Si": 21}, "density_g_per_cm3": 2.746, "youngs_modulus_gpa": 127.302, "mean_coordination": 4.243, "mean_bond_length_angstrom": 1.73, "formation_energy_ev_per_atom": -2.816, "bulk_modulus_gpa": 84.929, "shear_modulus_gpa": 50.914, "failures": [], "structure_from_the_learned_potential": {"cubic_cell_side_angstrom": 10.708, "positions_angstrom": {"Al": [[8.274, 3.544, 0.958], [7.72, 4.442, 8.357], [10.103, 4.514, 9.741], [4.743, 7.51, 2.068], [1.988, 7.139, 7.172], [2.242, 1.46, 5.479], [1.2, 10.361, 0.127], [2.081, 4.079, 4.846], [1.903, 3.789, 7.816], [6.204, 1.547, 1.426], [4.014, 5.098, 8.695], [4.479, 0.062, 6.456], [1.389, 1.337, 2.944], [7.55, 6.753, 1.375], [0.224, 1.585, 9.301], [2.605, 9.326, 4.095]], "N": [[0.375, 7.557, 6.202], [6.319, 3.526, 1.338], [1.553, 0.351, 9.23], [3.47, 9.153, 2.36], [1.462, 7.957, 3.527], [4.03, 4.52, 10.498]], "O": [[8.345, 7.14, 10.614], [10.415, 1.431, 2.723], [4.88, 6.442, 8.113], [6.096, 4.279, 9.111], [8.424, 3.799, 9.906], [0.679, 3.377, 9.066], [4.009, 9.379, 5.202], [6.049, 3.198, 6.129], [4.291, 10.319, 0.155], [0.208, 10.082, 7.08], [5.597, 8.067, 0.574], [3.244, 7.077, 5.975], [3.069, 6.677, 1.453], [1.222, 5.525, 4.83], [7.26, 7.45, 8.298], [4.658, 1.15, 2.23], [2.255, 5.529, 8.094], [6.198, 10.372, 6.255], [1.565, 2.977, 6.307], [4.703, 7.243, 3.765], [9.162, 5.65, 8.586], [10.099, 3.281, 0.779], [6.565, 10.322, 1.488], [8.303, 3.453, 6.967], [2.009, 2.596, 3.931], [8.379, 5.205, 2.061], [8.092, 1.757, 1.415], [9.091, 10.062, 1.874], [7.477, 10.254, 3.973], [7.531, 8.032, 2.529], [8.389, 1.024, 5.906], [2.196, 8.6, 8.125], [9.697, 8.256, 8.449], [7.017, 5.443, 6.755], [0.096, 5.581, 0.27], [7.141, 1.584, 8.236], [5.882, 7.675, 6.018], [1.857, 0.186, 4.212], [9.738, 6.707, 3.925], [10.609, 4.49, 2.938], [1.26, 8.738, 0.762], [8.621, 4.413, 4.717], [6.324, 4.545, 4.078], [5.655, 1.904, 10.315], [9.681, 1.558, 8.176], [8.663, 9.114, 6.097], [5.941, 6.069, 1.814], [10.384, 0.723, 0.172], [3.743, 4.302, 5.301], [4.64, 0.606, 8.136], [1.908, 4.122, 1.427], [4.117, 4.499, 2.535], [6.531, 10.171, 9.625], [3.794, 3.512, 7.757], [2.564, 0.161, 6.71], [2.155, 0.621, 1.454], [4.055, 1.695, 5.662]], "Si": [[5.743, 9.586, 0.184], [6.195, 6.798, 7.306], [4.442, 3.2, 6.198], [3.699, 10.704, 1.628], [8.424, 1.837, 7.288], [3.26, 4.961, 1.236], [4.468, 7.757, 5.246], [10.054, 8.73, 6.889], [5.733, 4.634, 2.6], [7.713, 9.591, 2.548], [0.534, 6.969, 4.616], [9.285, 5.226, 3.496], [5.494, 3.629, 10.476], [8.667, 7.182, 9.049], [0.343, 4.446, 1.392], [2.099, 8.075, 1.955], [9.508, 0.884, 1.551], [7.64, 10.305, 5.604], [7.189, 4.244, 5.541], [5.941, 0.85, 8.959], [1.666, 10.102, 7.858]]}}, "structure_relaxed_by_dft": {"cubic_cell_side_angstrom": 10.685, "positions_angstrom": {"Al": [[8.249, 3.538, 0.965], [7.695, 4.448, 8.341], [10.077, 4.516, 9.72], [4.73, 7.493, 2.053], [1.993, 7.125, 7.166], [2.235, 1.452, 5.459], [1.197, 10.342, 0.118], [2.089, 4.071, 4.835], [1.903, 3.782, 7.802], [6.188, 1.539, 1.437], [4.025, 5.083, 8.682], [4.469, 0.062, 6.43], [1.386, 1.342, 2.932], [7.531, 6.733, 1.381], [0.225, 1.593, 9.292], [2.591, 9.301, 4.082]], "N": [[0.377, 7.533, 6.198], [6.295, 3.512, 1.347], [1.56, 0.37, 9.207], [3.461, 9.122, 2.348], [1.45, 7.94, 3.512], [4.019, 4.505, 10.478]], "O": [[8.336, 7.131, 10.607], [10.387, 1.43, 2.73], [4.864, 6.438, 8.091], [6.069, 4.269, 9.082], [8.39, 3.822, 9.895], [0.671, 3.382, 9.041], [4.012, 9.364, 5.17], [6.045, 3.181, 6.119], [4.275, 10.302, 0.15], [0.217, 10.066, 7.059], [5.577, 8.04, 0.559], [3.232, 7.076, 5.954], [3.053, 6.651, 1.444], [1.229, 5.512, 4.808], [7.244, 7.444, 8.292], [4.644, 1.14, 2.239], [2.259, 5.516, 8.073], [6.187, 10.35, 6.251], [1.57, 2.964, 6.297], [4.707, 7.217, 3.749], [9.149, 5.652, 8.564], [10.073, 3.266, 0.767], [6.546, 10.295, 1.479], [8.289, 3.457, 6.956], [2.018, 2.596, 3.915], [8.354, 5.182, 2.061], [8.069, 1.749, 1.42], [9.071, 10.029, 1.875], [7.451, 10.249, 3.962], [7.5, 8.005, 2.538], [8.379, 1.028, 5.889], [2.201, 8.585, 8.118], [9.682, 8.26, 8.445], [7.001, 5.437, 6.748], [0.104, 5.57, 0.275], [7.119, 1.592, 8.214], [5.881, 7.672, 6.002], [1.85, 0.185, 4.191], [9.718, 6.695, 3.912], [10.587, 4.466, 2.934], [1.26, 8.717, 0.737], [8.614, 4.391, 4.712], [6.316, 4.537, 4.08], [5.654, 1.893, 10.296], [9.657, 1.555, 8.174], [8.649, 9.093, 6.08], [5.923, 6.05, 1.805], [10.363, 0.719, 0.175], [3.746, 4.302, 5.303], [4.617, 0.609, 8.111], [1.904, 4.084, 1.417], [4.096, 4.489, 2.545], [6.515, 10.14, 9.59], [3.786, 3.495, 7.747], [2.567, 0.15, 6.678], [2.143, 0.616, 1.446], [4.051, 1.689, 5.633]], "Si": [[5.726, 9.56, 0.173], [6.184, 6.795, 7.292], [4.439, 3.186, 6.191], [3.686, 10.676, 1.628], [8.41, 1.84, 7.274], [3.248, 4.941, 1.234], [4.466, 7.743, 5.225], [10.039, 8.713, 6.879], [5.713, 4.623, 2.605], [7.687, 9.565, 2.545], [0.536, 6.955, 4.609], [9.269, 5.213, 3.491], [5.48, 3.615, 10.459], [8.654, 7.181, 9.04], [0.342, 4.423, 1.388], [2.085, 8.05, 1.939], [9.485, 0.877, 1.553], [7.628, 10.283, 5.592], [7.186, 4.232, 5.541], [5.924, 0.847, 8.933], [1.675, 10.092, 7.844]]}}, "run_times": ["melt and quench on the learned potential PET-MAD-S 1.6 (with VASP's single points, to correct its pressure), 6 runs (100 to 105 atoms): 2,921 to 9,034 s each on 4 vCPUs (AMD EPYC, Intel Xeon).", "r²SCAN+rVV10 relaxation in VASP, 6 runs (100 to 105 atoms): 191 to 633 s each on 16 vCPUs (AMD EPYC, Intel Xeon).", "r²SCAN response to a field in VASP, 4 runs (100 to 105 atoms): 452 to 1,020 s each on 16 vCPUs (AMD EPYC, Intel Xeon).", "r²SCAN+rVV10 force constants in VASP, 4 runs (100 to 105 atoms): 398 to 772 s each on 16 vCPUs (AMD EPYC, Intel Xeon).", "r²SCAN+rVV10 elastic constants in VASP, 6 runs (100 to 105 atoms): 621 to 1,071 s each on 16 vCPUs (AMD EPYC, Intel Xeon).", "HSE06 levels in VASP, 4 runs (100 to 105 atoms): 86 to 143 s each on 16 vCPUs (AMD EPYC, Intel Xeon).", "r²SCAN optical spectrum in VASP, 4 runs (100 to 105 atoms): 344 to 538 s each on 16 vCPUs (AMD EPYC, Intel Xeon)."]}